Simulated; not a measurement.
{"formula": "KTcCl5", "space_group": "P-1", "property": "electric field gradients and quadrupole couplings", "method": {"name": "r²SCAN+rVV10", "program": "dft", "known_error": "In our tests on 74 crystals, none a known magnet or with a U, 83 quadrupole couplings lay typically 10% from the measured ones, but small ones can be far off, and in four salts with nearly degenerate d orbitals Fe's Mössbauer splittings were mostly 1.6 to 3 times too large."}, "notes": ["The gradients are for atoms at rest. Vzz is the tensor's principal value of largest size. A coupling is the size of eQVzz/h, for the isotope's tabulated quadrupole moment Q (Stone, IAEA, INDC(NDS)-0833, 2021). A site's number counts its element's sites in the structure's order.", "The gradients are those of the magnetic state, whose order, uneven filling of the orbitals or slight distortion can give a site a gradient or an asymmetry that the structure's symmetry forbids. Where it makes a site's atoms differ, the largest is given. An NQR line leaves out the hyperfine field of that order, which would split it.", "The remaining notes are on the crystal's structure and ground state.", "Without a U, the gap in r²SCAN+rVV10 of a compound with moments on an open d shell can be several times too narrow.", "r²SCAN+rVV10 can choose the wrong magnetic order, or give one to a crystal that really has none."], "values": {"sites": {"K": {"Vzz_1e21_V_per_m2": 0.91, "asymmetry": 0.47, "isotope": "39K", "quadrupole_coupling_size_MHz": 1.32, "highest_NQR_line_MHz": 0.685}, "Tc1": {"Vzz_1e21_V_per_m2": 16.1, "asymmetry": 0.09, "isotope": "99Tc", "quadrupole_coupling_size_MHz": 50.2, "highest_NQR_line_MHz": 8.36}, "Tc2": {"Vzz_1e21_V_per_m2": 13.3, "asymmetry": 0.2, "isotope": "99Tc", "quadrupole_coupling_size_MHz": 41.3, "highest_NQR_line_MHz": 6.87}, "Cl1": {"Vzz_1e21_V_per_m2": 17.8, "asymmetry": 0.54, "Vzz_axis": "at 22° to its shortest bond (to Tc)", "isotope": "35Cl", "quadrupole_coupling_size_MHz": 35.1, "highest_NQR_line_MHz": 18.4}, "Cl2": {"Vzz_1e21_V_per_m2": 13.8, "asymmetry": 0.36, "Vzz_axis": "towards a neighbouring Tc", "isotope": "35Cl", "quadrupole_coupling_size_MHz": 27.2, "highest_NQR_line_MHz": 13.9}, "Cl3": {"Vzz_1e21_V_per_m2": 13.8, "asymmetry": 0.35, "Vzz_axis": "towards a neighbouring Tc", "isotope": "35Cl", "quadrupole_coupling_size_MHz": 27.3, "highest_NQR_line_MHz": 13.9}, "Cl4": {"Vzz_1e21_V_per_m2": 14.5, "asymmetry": 0.28, "Vzz_axis": "towards a neighbouring Tc", "isotope": "35Cl", "quadrupole_coupling_size_MHz": 28.7, "highest_NQR_line_MHz": 14.5}, "Cl5": {"Vzz_1e21_V_per_m2": 14.1, "asymmetry": 0.29, "Vzz_axis": "towards a neighbouring Tc", "isotope": "35Cl", "quadrupole_coupling_size_MHz": 27.8, "highest_NQR_line_MHz": 14.1}}}, "structure": {"cell": {"a": 6.548, "b": 6.887, "c": 8.872, "alpha": 77.15, "beta": 69.12, "gamma": 72.16}, "sites": [["K", "2i", 0.1534, 0.5388, 0.7263], ["Tc", "1a", 0, 0, 0], ["Tc", "1f", 0.5, 0, 0.5], ["Cl", "2i", 0.1322, 0.0381, 0.7044], ["Cl", "2i", 0.2429, 0.176, 0.014], ["Cl", "2i", 0.2598, 0.6857, 0.0228], ["Cl", "2i", 0.3368, 0.3076, 0.3639], ["Cl", "2i", 0.3785, 0.8088, 0.3779]], "relaxed_in": "r²SCAN+rVV10", "starting_structure": "a calculated one from the Alexandria database"}, "ground_state": {"method": "r²SCAN+rVV10", "program": "dft", "energy_above_hull_meV_per_atom": 51, "magnetic_order": "antiferromagnetic"}, "notes_on_the_results": {"notes": ["By Löwdin's projections, Cl1's p orbital along the axis of Vzz holds 1.59 electrons, and the two across it 1.88 each on average; Cl4's p orbital along the axis of Vzz holds 1.65 electrons, and the two across it 1.90 each on average; Cl5's p orbital along the axis of Vzz holds 1.64 electrons, and the two across it 1.90 each on average. These counts move charge from anions to cations, so they compare only between sites with like neighbours, and to about 0.03 electron. In our tests such counts followed large changes of a gradient, but not always those of about 10%.", "The remaining notes are on the crystal's structure and ground state.", "The crystal's relaxation began in space group C2/c with 14 atoms in the primitive cell, and didn't keep that symmetry."]}, "run_times": {"this_property": ["r²SCAN+rVV10 single point with electric field gradients (28 atoms, 60 k-points, spin-polarised): 66 s on 16 vCPUs (Intel Xeon).", "r²SCAN+rVV10 single point (28 atoms, 60 k-points, spin-polarised): 54 s on 16 vCPUs (Intel Xeon).", "Together these used 32 vCPU-minutes."]}}